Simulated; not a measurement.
{"material": "amorphous Nd₀.₇P₀.₃O₁.₈ on GaN", "family": "amorphous insulators on GaN and silicon carbide", "design": {"channel": "GaN", "host": "Nd", "guest": "P", "share": 0.3, "nitrogen": 0}, "what": "one cell of amorphous Nd₀.₇P₀.₃O₁.₈", "formula": "Nd25O65P11", "method": "Quenched from the melt with the learned potential PET-MAD, which also gave the vibrations, and relaxed with its cell in r²SCAN (our DFT code). The gap with vibrations is from one snapshot, so its difference from the gap at rest is noisy. A gap is at Γ. It passes over one filled level for every 20 anions, and up to as many empty ones that are spread over fewer than ten atoms. The optical permittivity is from r²SCAN in VASP.", "check_against_measurements": {"summary": "Barriers for holes were compared with 18 photoemission values from three groups, mostly of simple oxides on GaN. A change of insulator within one group's values was 0.63 eV off, against 1.03 eV for predicting no change, but among the metal oxides alone it was hardly better than predicting no change. Barriers for electrons failed the same check (1.6 eV off, no better than no change), and oxynitrides, the interface's own dipole and the other properties are unchecked.", "properties": {"barrier for holes": {"bar": "missed, with an error in a change of 0.63 eV, where 0.5 was allowed and predicting no change gives 1.03", "least_change_taken_as_resolved": "0.65 eV"}}, "failed": {"barrier for electrons": "an error in a change of 1.63 eV, against a bar of 0.50 and 1.60 for predicting no change"}}, "known_limit": "Against 12 measured cases on GaN and SiC, ten of this method's conduction edges were within about 0.8 eV, as often high as low. MgO's was about 3 eV too low, and that of an oxide of Al and Ti 1.5 eV too high. So a change in the barrier for electrons between insulators was no better than predicting none. Where our DFT code holds a lanthanide's 4f shell in the core, it uses pslibrary's PAW files with an added f projector. That projector was set by agreement with VASP, so a repeat in VASP isn't wholly independent.", "caveats": ["The learned potential treated Nd as La. DFT has Nd with its 4f shell in the core, so the edges leave out any 4f levels.", "By our own rule, a cell is partly crystallised if its cations' strongest Bragg peak is over half a perfect crystal's. Glassy ones have 0.15 to 0.4 of it, and some lie between.", "The hybrid's gaps of these glasses can miss those of real films by about 2 eV either way. Silica's is 9.9 eV against a measured 8.9 (Afanas'ev and Stesmans, 2000), and MgO's barriers on GaN are 2.3 eV for holes and 0.1 for electrons, against a measured 1.2 and 2.8 (Supardan and colleagues, 2019)."], "quench_ps": 14.4, "partly_crystallised": false, "density_g_cm3": 5.688, "optical_permittivity_zz": 3.495, "gap_ev": {"r2scan": 4.63, "hse06": 5.655, "dielectric_dependent_pbe0": 6.742, "dielectric_dependent_pbe0_with_vibrations": 6.59}, "cations": {"Nd": {"anions_around": 7.68, "median_bond_angstrom": 2.501}, "P": {"anions_around": 4.0, "median_bond_angstrom": 1.542}}, "largest_force_left_ev_angstrom": 0.032, "structure_from_learned_potential": {"lattice_angstrom": [[11.571, 0.0, 0.0], [0.0, 11.571, 0.0], [0.0, 0.0, 11.571]], "sites_fractional": [["Nd", 0.7125, 0.4178, 0.1038], ["Nd", 0.4329, 0.0327, 0.6007], ["O", 0.3281, 0.2741, 0.18], ["P", 0.1889, 0.2812, 0.6839], ["P", 0.2301, 0.9226, 0.7554], ["O", 0.289, 0.2095, 0.6353], ["O", 0.4426, 0.258, 0.8464], ["Nd", 0.6416, 0.5472, 0.4035], ["O", 0.7858, 0.405, 0.3237], ["O", 0.6423, 0.8182, 0.8203], ["Nd", 0.9153, 0.8879, 0.391], ["O", 0.1297, 0.2642, 0.2677], ["O", 0.6101, 0.9644, 0.0453], ["P", 0.4078, 0.6901, 0.5596], ["P", 0.9852, 0.5103, 0.0134], ["Nd", 0.2755, 0.1907, 0.9738], ["P", 0.4551, 0.3828, 0.8866], ["O", 0.3575, 0.8869, 0.7632], ["O", 0.0324, 0.8633, 0.0461], ["O", 0.7201, 0.5818, 0.759], ["Nd", 0.7154, 0.1067, 0.1712], ["O", 0.574, 0.9364, 0.4687], ["O", 0.958, 0.5052, 0.1417], ["O", 0.3493, 0.4074, 0.9703], ["O", 0.8787, 0.2282, 0.2395], ["O", 0.073, 0.2298, 0.6405], ["O", 0.1192, 0.799, 0.3717], ["O", 0.7927, 0.1752, 0.9974], ["Nd", 0.6439, 0.7547, 0.1218], ["O", 0.4325, 0.4679, 0.7839], ["Nd", 0.1661, 0.1503, 0.4499], ["Nd", 0.3064, 0.8817, 0.3037], ["O", 0.6286, 0.4361, 0.6179], ["Nd", 0.3856, 0.5679, 0.1076], ["P", 0.8253, 0.2809, 0.3494], ["O", 0.8635, 0.8875, 0.7838], ["O", 0.9049, 0.2788, 0.4561], ["O", 0.0321, 0.6302, 0.9741], ["O", 0.1858, 0.296, 0.8138], ["P", 0.2434, 0.3334, 0.2639], ["Nd", 0.2324, 0.8378, 0.0073], ["O", 0.2015, 0.0147, 0.8471], ["O", 0.7195, 0.2017, 0.3796], ["O", 0.4341, 0.8554, 0.1004], ["Nd", 0.99, 0.4454, 0.5651], ["O", 0.7066, 0.7679, 0.4317], ["O", 0.8257, 0.0095, 0.5447], ["O", 0.2017, 0.9693, 0.6322], ["O", 0.875, 0.9611, 0.1472], ["O", 0.6121, 0.2722, 0.1723], ["Nd", 0.7205, 0.0078, 0.8706], ["O", 0.0758, 0.1744, 0.9921], ["Nd", 0.0472, 0.0887, 0.1625], ["Nd", 0.4879, 0.2177, 0.328], ["O", 0.871, 0.4837, 0.947], ["O", 0.2936, 0.3177, 0.3889], ["Nd", 0.0889, 0.6283, 0.2602], ["O", 0.3349, 0.0559, 0.4187], ["O", 0.6242, 0.0321, 0.6928], ["Nd", 0.4955, 0.6896, 0.8226], ["O", 0.9564, 0.8175, 0.5741], ["O", 0.5376, 0.6488, 0.0099], ["O", 0.6394, 0.5721, 0.2067], ["O", 0.3283, 0.6442, 0.6583], ["O", 0.9192, 0.7604, 0.2071], ["O", 0.1483, 0.8184, 0.7781], ["O", 0.484, 0.0443, 0.1962], ["Nd", 0.2043, 0.5288, 0.8282], ["P", 0.7404, 0.4882, 0.6673], ["Nd", 0.9782, 0.0009, 0.6772], ["O", 0.5267, 0.7879, 0.3117], ["O", 0.8506, 0.1336, 0.7589], ["O", 0.4362, 0.589, 0.4791], ["O", 0.0765, 0.4231, 0.9727], ["O", 0.8199, 0.3873, 0.7059], ["O", 0.0388, 0.5861, 0.7155], ["O", 0.2199, 0.986, 0.1501], ["O", 0.2301, 0.4611, 0.2327], ["O", 0.3096, 0.6556, 0.9374], ["O", 0.2014, 0.4046, 0.6323], ["Nd", 0.898, 0.6938, 0.8231], ["Nd", 0.1325, 0.7288, 0.564], ["Nd", 0.7235, 0.1803, 0.5947], ["P", 0.6208, 0.856, 0.3751], ["O", 0.3414, 0.7875, 0.4986], ["O", 0.2558, 0.7107, 0.1741], ["O", 0.5225, 0.3972, 0.3953], ["O", 0.0391, 0.0373, 0.3644], ["O", 0.0726, 0.57, 0.4486], ["O", 0.5215, 0.7349, 0.6127], ["Nd", 0.9316, 0.2648, 0.888], ["Nd", 0.7075, 0.8491, 0.6313], ["O", 0.6965, 0.9208, 0.2871], ["Nd", 0.4281, 0.3862, 0.5714], ["O", 0.4134, 0.0366, 0.9847], ["P", 0.9154, 0.8414, 0.1014], ["P", 0.4801, 0.9791, 0.0811], ["O", 0.5672, 0.4101, 0.9495], ["O", 0.8029, 0.5482, 0.5635], ["O", 0.8267, 0.7941, 0.0141], ["O", 0.5169, 0.2019, 0.5412]]}, "structure_after_r2scan": {"lattice_angstrom": [[11.292, -0.251, -0.207], [-0.251, 11.072, 0.204], [-0.207, 0.204, 11.657]], "sites_fractional": [["Nd", 0.7161, 0.4671, 0.1062], ["Nd", 0.4326, 0.02, 0.5931], ["O", 0.3272, 0.3035, 0.1795], ["P", 0.1957, 0.2723, 0.6735], ["P", 0.2173, 0.9387, 0.7527], ["O", 0.2993, 0.2007, 0.6375], ["O", 0.4602, 0.2337, 0.8609], ["Nd", 0.654, 0.5598, 0.3969], ["O", 0.7865, 0.4151, 0.3166], ["O", 0.6284, 0.8065, 0.9082], ["Nd", 0.9124, 0.8687, 0.4052], ["O", 0.1308, 0.2328, 0.259], ["O", 0.5834, 0.0017, 0.0345], ["P", 0.4144, 0.7014, 0.5878], ["P", 0.0145, 0.5131, 0.0122], ["Nd", 0.2585, 0.1989, 0.9748], ["P", 0.4684, 0.3683, 0.8735], ["O", 0.3489, 0.9222, 0.7637], ["O", 0.0157, 0.8698, 0.0079], ["O", 0.7389, 0.6075, 0.7369], ["Nd", 0.703, 0.1267, 0.1598], ["O", 0.5777, 0.9477, 0.4623], ["O", 0.9752, 0.5108, 0.1352], ["O", 0.3679, 0.3969, 0.9604], ["O", 0.8746, 0.2313, 0.2398], ["O", 0.078, 0.2163, 0.6216], ["O", 0.1263, 0.8071, 0.3845], ["O", 0.7865, 0.1778, 0.992], ["Nd", 0.6402, 0.7798, 0.1119], ["O", 0.4232, 0.4425, 0.7638], ["Nd", 0.161, 0.1259, 0.4466], ["Nd", 0.3132, 0.8746, 0.3034], ["O", 0.6301, 0.4414, 0.6169], ["Nd", 0.3626, 0.5389, 0.1141], ["P", 0.8196, 0.2842, 0.3443], ["O", 0.8436, 0.8812, 0.7921], ["O", 0.8941, 0.2794, 0.4579], ["O", 0.0716, 0.6366, 0.9698], ["O", 0.1814, 0.2931, 0.8016], ["P", 0.2332, 0.3271, 0.269], ["Nd", 0.2246, 0.8219, 0.0101], ["O", 0.1717, 0.0383, 0.8244], ["O", 0.7056, 0.2018, 0.3697], ["O", 0.4301, 0.8517, 0.1061], ["Nd", 0.9942, 0.4355, 0.5713], ["O", 0.7064, 0.7744, 0.444], ["O", 0.8264, 0.0015, 0.5462], ["O", 0.1804, 0.9648, 0.622], ["O", 0.8242, 0.9334, 0.0786], ["O", 0.6092, 0.2992, 0.1634], ["Nd", 0.713, 0.0101, 0.8763], ["O", 0.0639, 0.1704, 0.9986], ["Nd", 0.0293, 0.0583, 0.1583], ["Nd", 0.4887, 0.2288, 0.3229], ["O", 0.8987, 0.4867, 0.9376], ["O", 0.2873, 0.3033, 0.3927], ["Nd", 0.0821, 0.6327, 0.2718], ["O", 0.3338, 0.0479, 0.4118], ["O", 0.6232, 0.0161, 0.6917], ["Nd", 0.5244, 0.6461, 0.8594], ["O", 0.9521, 0.8055, 0.599], ["O", 0.5488, 0.5971, 0.0607], ["O", 0.7132, 0.6252, 0.2261], ["O", 0.3185, 0.6451, 0.6679], ["O", 0.9475, 0.7979, 0.2023], ["O", 0.1438, 0.8201, 0.787], ["O", 0.4638, 0.0551, 0.193], ["Nd", 0.2243, 0.5196, 0.8177], ["P", 0.7492, 0.4983, 0.6573], ["Nd", 0.9721, 0.0037, 0.6904], ["O", 0.5253, 0.7879, 0.3136], ["O", 0.849, 0.1422, 0.7563], ["O", 0.46, 0.6058, 0.5119], ["O", 0.1064, 0.4213, 0.9833], ["O", 0.8291, 0.399, 0.7086], ["O", 0.0545, 0.5752, 0.7145], ["O", 0.2009, 0.9661, 0.1578], ["O", 0.2036, 0.4592, 0.2521], ["O", 0.3309, 0.6494, 0.9397], ["O", 0.2105, 0.4017, 0.6187], ["Nd", 0.932, 0.6956, 0.8192], ["Nd", 0.1372, 0.7319, 0.5723], ["Nd", 0.7232, 0.1705, 0.5837], ["P", 0.6228, 0.8636, 0.3748], ["O", 0.3543, 0.8038, 0.5175], ["O", 0.2491, 0.6986, 0.1766], ["O", 0.5047, 0.4234, 0.372], ["O", 0.0083, 0.0352, 0.3572], ["O", 0.0663, 0.5744, 0.456], ["O", 0.517, 0.7544, 0.6638], ["Nd", 0.9258, 0.2722, 0.8914], ["Nd", 0.712, 0.8409, 0.6377], ["O", 0.7036, 0.9282, 0.2852], ["Nd", 0.4278, 0.3879, 0.5565], ["O", 0.3637, 0.0253, 0.9911], ["P", 0.9076, 0.8246, 0.0752], ["P", 0.4569, 0.9876, 0.0799], ["O", 0.5878, 0.4288, 0.9091], ["O", 0.8114, 0.5489, 0.5473], ["O", 0.8397, 0.7183, 0.0204], ["O", 0.5209, 0.2065, 0.5307]]}, "run_times": ["r²SCAN and HSE06 on the channel's crystal in our DFT code (4 atoms): 11 s on 16 vCPUs (Intel Xeon).", "melt, quench and vibrations of the glass with PET-MAD, 6 runs (101 atoms): 1,680 to 4,231 s each on 4 vCPUs (AMD EPYC).", "r²SCAN relaxation of the glass in our DFT code, 6 runs (101 atoms): 338 to 724 s each on 16 vCPUs (Intel Xeon).", "levels of the glass in our DFT code, once with HSE06 and twice with dielectric-dependent PBE0, 6 runs (101 atoms): 313 to 523 s each on 16 vCPUs (Intel Xeon).", "melt and quench of the insulator on the channel with PET-MAD, 10 runs (278 atoms): 534 to 1,595 s each on 16 vCPUs (AMD EPYC, Intel Xeon).", "r²SCAN relaxation of the stack in our DFT code, 10 runs (368 atoms): 575 to 1,674 s each on 16 vCPUs (Intel Xeon)."]}